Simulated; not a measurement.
{"material": "amorphous HfSiO₄", "defect": "La in place of Hf", "method": "These results are calculated by density functional theory, in the hybrid HSE06 unless a key names another functional. The film is modelled by 6 periodic cells, with no surface, which were chosen from 8 for a low energy, a wide gap and few dangling bonds. First the learned potential PET-MAD-S 1.6 quenched them from the melt at about 70 K/ps, with springs to keep hot anions from pairing. r²SCAN then aged each by keeping whichever of over 100 local disturbances lowered it, and r²SCAN+rVV10 relaxed it to zero stress. Plain r²SCAN then relaxed its atoms once more. Each site is a random Hf atom of a cell. The film only relaxes about the defect, and isn't melted or annealed with it, so an impurity that was there during growth may be bonded otherwise. Our plane-wave PAW DFT code relaxed each charge at fixed volume and spin, first in r²SCAN (500 eV) from distorted starts and from the neighbouring charges' structures, and then in HSE06 (450 eV) from the best of those, at Γ. Spin–orbit coupling and zero-point motion are left out. Charged cells have Kumagai and Oba's correction, and vertical levels that of Gake et al., both in our own code, with the film's dielectric constants from perturbation theory in r²SCAN, at Γ in one to three of its cells.", "known_error": "In our tests, mostly on vacancies, H and main-group guests in oxides and nitrides, a site's thermodynamic level in HSE06 moved by 0.05 eV in VASP at the same structures (root mean square), by 0.2 in a cell four times as large, and by 0.2 with 60% more starts, which moved a mean of six sites by 0.1. Most hardly moved, and a few by 1 eV or more. Those starts moved HSE06's vertical levels by 0.4 eV, and formation energies in both HSE06 and r²SCAN by 0.2, apart from two sites in Si₃N₄. Where we compared them, HSE06's gaps of such cells lay from about 1.5 eV under measured ones (SiO₂ and AlN) to about 1 over (Nb₂O₅), so whether a level near an edge is in a real film's gap isn't settled.", "check_against_measurements": "In HSE06, eleven vertical levels in amorphous oxides were 0.9 eV from measured absorption, photoemission and detrapping energies (root mean square), which misses our bar of 0.6, though an absorption also has the attraction that these leave out. The error in a change was 1.2 eV, against 2.1 for predicting none. HSE06's thermodynamic levels in two silicate glasses failed against redox potentials in melts: under 80% of pairs were in order, and changes were worse than predicting none. A melt compensates each charge and these cells don't, and the errors follow the defect's charge, by about 1 eV for each unit.", "definitions": "A level is the Fermi level at which two relaxed charges are equal in energy, whatever barrier lies between them. A vertical level keeps the atoms of its first charge, and has no attraction between electron and hole. Each method's edges are its own highest filled and lowest empty levels of the same cell with nothing added. They can be tail states, and they and the film's own traps can lie on the miscoordinated atoms that a fast quench leaves. U is the level at which a charge gains an electron less that at which it loses one. It is given only at sites where every carrier is on or beside the defect, and the spin on the La changes in both steps with no bond between anions made or broken, so its mean needn't be the difference of the mean levels. A carrier counts as spread if under about half of it lies in a sphere of 15 atoms' volume. So small a cell can't hold a shallow, hydrogen-like state. A state with no unpaired electron is spin-restricted. Each method has its own state of each charge, which is the lowest that it found, except that one with a spread carrier has to be 0.7 eV lower to count, and one with a carrier trapped elsewhere 0.5 eV. Charges that weren't tried can be lower, as the film itself can trap further carriers. A bond is any contact within 0.45 Å of the covalent radii's sum that no third atom bridges at over 80°. Formation energies have the Fermi level at the method's own valence edge, and exchange atoms with double hcp La and hcp Hf. They leave out what the glass itself gained, where undoing the defect shows a gain. If the La held all the change, its formal valence would be the charge plus 4. An atom's spin or share is that in its Voronoi cell.", "charges_tried": ["0", "−1"], "site": "6 of 6", "place_angstrom": [8.78, 1.14, 3.91], "bonds_of_the_Hf_that_was_there_in_r2scan": "O at 2.06, O at 2.06, O at 2.09, O at 2.13, O at 2.23, O at 2.29, O at 2.47 Å", "the_host_cells_atoms_by_number_of_bonds_in_r2scan": {"Hf": {"5": 3, "6": 12, "7": 3}, "O": {"2": 36, "3": 36}, "Si": {"4": 18}}, "structure_before_relaxing_made_from_the_r2scan_host": {"lattice_angstrom": [[11.503, -0.005, 0.246], [-0.005, 11.708, -0.087], [0.246, -0.087, 11.244]], "positions_angstrom": {"Hf1": [4.73, 9.12, 5.4], "Hf2": [11.22, 11.03, 1.56], "Hf3": [3.26, 10.63, 8.06], "Hf4": [6.1, 2.56, 10.02], "Hf5": [11.15, 4.14, 5.41], "Hf6": [0.31, 0.24, 9.45], "Hf7": [7.0, 9.18, 3.42], "Hf8": [7.96, 3.81, 1.02], "Hf9": [5.01, 0.48, 4.88], "Hf10": [8.44, 10.36, 5.98], "Hf11": [10.75, 2.57, 1.66], "Hf12": [3.76, 6.9, 3.51], "Hf13": [0.2, 5.58, 2.58], "Hf14": [6.19, 4.19, 4.73], "Hf15": [1.15, 3.53, 7.86], "Hf16": [9.31, 4.44, 9.1], "Hf17": [2.84, 3.65, 4.81], "O18": [5.08, 11.12, 8.54], "O19": [7.39, 2.62, 5.31], "O20": [8.07, 10.08, 10.47], "O21": [9.92, 3.2, 11.4], "O22": [4.56, 1.51, 2.3], "O23": [4.51, 2.45, 4.93], "O24": [8.38, 10.76, 4.04], "O25": [1.13, 10.72, 4.95], "O26": [1.14, 11.14, 7.56], "O27": [5.47, 7.88, 3.83], "O28": [8.85, 7.53, 6.06], "O29": [4.18, 7.17, 1.52], "O30": [2.45, 2.82, 10.64], "O31": [10.13, 10.99, 9.15], "O32": [10.37, 10.15, 6.42], "O33": [10.85, 6.95, 7.58], "O34": [1.98, 6.53, 2.33], "O35": [0.61, 4.25, 0.92], "O36": [5.68, 4.45, 6.58], "O37": [0.27, 2.0, 8.65], "O38": [9.81, 2.66, 5.28], "O39": [4.0, 8.75, 7.37], "O40": [4.64, 1.43, 10.72], "O41": [2.02, 6.72, 7.61], "O42": [6.63, 2.12, 0.71], "O43": [2.31, 2.56, 3.18], "O44": [0.53, 8.11, 9.31], "O45": [8.84, 2.58, 2.45], "O46": [6.76, 9.24, 5.72], "O47": [8.51, 5.93, 8.13], "O48": [2.34, 0.88, 1.07], "O49": [6.34, 3.58, 2.67], "O50": [1.36, 5.11, 4.4], "O51": [9.48, 10.23, 1.32], "O52": [10.56, 0.79, 2.93], "O53": [6.78, 1.02, 3.3], "O54": [6.97, 9.44, 1.51], "O55": [10.72, 6.71, 1.57], "O56": [3.85, 10.98, 6.02], "O57": [3.78, 7.14, 5.62], "O58": [7.65, 5.52, 4.67], "O59": [10.01, 5.72, 10.44], "O60": [7.64, 3.94, 10.27], "O61": [2.98, 5.41, 11.24], "O62": [4.44, 6.16, 8.07], "O63": [8.8, 0.68, 6.1], "O64": [1.87, 8.01, 0.22], "O65": [6.29, 0.24, 6.39], "O66": [1.07, 8.8, 6.71], "O67": [2.98, 0.01, 3.55], "O68": [2.47, 0.39, 9.62], "O69": [3.12, 4.03, 7.05], "O70": [11.27, 0.98, 0.4], "O71": [0.74, 10.19, 10.8], "O72": [3.01, 9.03, 3.99], "O73": [6.84, 1.36, 8.74], "O74": [4.89, 3.74, 9.03], "O75": [7.73, 10.74, 7.99], "O76": [4.26, 5.01, 4.05], "O77": [1.16, 2.95, 5.82], "O78": [8.34, 5.67, 1.42], "O79": [8.46, 7.83, 3.58], "O80": [10.28, 5.95, 4.47], "O81": [1.17, 4.69, 9.47], "O82": [10.96, 4.36, 7.49], "O83": [5.42, 10.47, 3.91], "O84": [8.8, 7.98, 0.19], "O85": [8.98, 8.61, 8.41], "O86": [11.08, 3.72, 3.33], "O87": [8.7, 2.96, 7.78], "O88": [1.09, 10.15, 2.43], "O89": [2.82, 9.36, 9.46], "Si90": [2.98, 1.28, 2.51], "Si91": [8.6, 2.3, 6.36], "Si92": [3.53, 7.18, 7.22], "Si93": [1.56, 8.88, 10.3], "Si94": [0.46, 10.25, 6.33], "Si95": [6.07, 2.03, 2.23], "Si96": [6.41, 0.03, 7.99], "Si97": [2.75, 6.85, 0.89], "Si98": [9.26, 7.24, 7.6], "Si99": [3.07, 1.34, 10.81], "Si100": [0.71, 7.64, 7.78], "Si101": [1.84, 4.31, 10.87], "Si102": [9.43, 6.55, 0.59], "Si103": [4.55, 4.57, 7.71], "Si104": [8.79, 6.67, 4.64], "Si105": [8.82, 10.08, 9.07], "Si106": [8.27, 9.43, 0.6], "Si107": [2.06, 10.32, 3.7], "La108": [8.78, 1.14, 3.91]}}, "gap_in_hse06_ev": 5.85, "gap_in_r2scan_ev": 4.68, "levels": [{"charges": "0/−1", "above_valence_edge_in_hse06_ev": 1.3, "below_conduction_edge_in_hse06_ev": 4.56, "above_valence_edge_in_r2scan_ev": 0.6, "notes_on_hse06": ["Here a carrier lies mainly on the film's atoms beyond the defect's first neighbours at charge 0, in a trap that the film has anyway or that the defect made."]}], "states_in_hse06": [{"charge": "0", "unpaired_electrons": 1, "carriers": "some trapped elsewhere in the film", "lowest_of_the_charges_tried_at_fermi_levels": "below 1.30 eV", "formation_energy_in_r2scan_ev": 1.41, "bonds_of_the_added_La": "O at 2.32, O at 2.35, O at 2.38, O at 2.48, O at 2.52, O at 2.62, O at 2.75 Å", "atoms_with_most_spin": [{"atom": "O59", "spin": 0.6, "from_the_added_atom_angstrom": 6.6, "bonds": "Si at 1.68, Hf at 2.16 Å"}, {"atom": "O21", "spin": 0.37, "from_the_added_atom_angstrom": 4.8, "bonds": "Hf at 2.14, Hf at 2.22, Hf at 2.24 Å"}], "other_minima": [{"uncorrected_energy_over_this_in_hse06_ev": 0.23, "unpaired_electrons": 1}], "unpaired_electrons_tried_in_either_method": [1], "starts": {"HSE06": 3, "r²SCAN": 9}, "largest_force_ev_per_angstrom": 0.024, "relaxed_positions_of_atoms_that_moved_over_0.15_angstrom": {"Hf2": [11.45, 11.18, 1.46], "Hf7": [7.05, 9.03, 3.53], "Hf10": [8.43, 10.29, 6.13], "Hf11": [10.87, 2.67, 1.52], "O19": [7.33, 2.52, 5.44], "O20": [8.19, 10.13, 10.6], "O21": [9.98, 3.61, 11.13], "O22": [4.33, 1.95, 2.06], "O24": [8.37, 10.5, 4.19], "O28": [8.79, 7.39, 6.14], "O42": [6.51, 2.23, 0.67], "O43": [2.14, 2.49, 3.25], "O45": [8.94, 2.5, 1.95], "O47": [8.59, 5.96, 8.36], "O51": [9.63, 10.43, 1.43], "O52": [11.01, 1.01, 2.74], "O53": [6.43, 1.01, 3.21], "O54": [7.17, 9.46, 1.65], "O55": [10.65, 6.68, 1.75], "O58": [7.71, 5.35, 4.76], "O59": [10.08, 5.73, 10.58], "O63": [8.8, 0.58, 6.33], "O67": [3.13, 0.01, 3.46], "O70": [11.24, 1.09, 0.2], "O75": [7.61, 10.69, 8.13], "O78": [8.2, 5.74, 1.38], "O79": [8.48, 7.64, 3.63], "O84": [9.02, 8.09, 0.28], "O88": [1.24, 10.19, 2.34], "Si95": [5.91, 2.13, 2.19], "Si102": [9.41, 6.61, 0.75], "Si104": [8.8, 6.54, 4.73], "Si106": [8.46, 9.54, 0.73], "La108": [8.86, 0.99, 3.75]}}, {"charge": "−1", "unpaired_electrons": 0, "lowest_of_the_charges_tried_at_fermi_levels": "above 1.30 eV", "formation_energy_in_r2scan_ev": 2.01, "correction_included_in_hse06_ev": 0.15, "bonds_of_the_added_La": "O at 2.30, O at 2.33, O at 2.37, O at 2.49, O at 2.50, O at 2.59, O at 2.78 Å", "unpaired_electrons_tried_in_either_method": [0], "starts": {"HSE06": 1, "r²SCAN": 7}, "largest_force_ev_per_angstrom": 0.04, "relaxed_positions_of_atoms_that_moved_over_0.15_angstrom": {"Hf2": [11.44, 11.19, 1.47], "Hf7": [7.02, 9.04, 3.54], "Hf10": [8.42, 10.27, 6.16], "Hf11": [10.8, 2.67, 1.48], "O19": [7.37, 2.57, 5.51], "O20": [8.16, 10.16, 10.62], "O21": [9.91, 3.39, 11.16], "O22": [4.37, 1.89, 2.08], "O24": [8.35, 10.48, 4.23], "O38": [9.84, 2.61, 5.45], "O45": [8.91, 2.54, 2.12], "O46": [6.7, 9.13, 5.84], "O51": [9.6, 10.51, 1.46], "O52": [11.01, 1.01, 2.74], "O53": [6.47, 1.02, 3.27], "O54": [7.13, 9.56, 1.68], "O58": [7.73, 5.39, 4.79], "O59": [10.0, 5.92, 10.39], "O63": [8.81, 0.58, 6.37], "O67": [3.11, 0.01, 3.48], "O70": [11.26, 1.07, 0.19], "O75": [7.62, 10.7, 8.15], "O79": [8.45, 7.66, 3.61], "O84": [9.0, 8.17, 0.37], "O87": [8.79, 2.92, 7.9], "O88": [1.22, 10.19, 2.36], "O89": [2.93, 9.42, 9.54], "Si91": [8.64, 2.2, 6.5], "Si95": [5.94, 2.13, 2.22], "Si106": [8.43, 9.6, 0.77], "La108": [8.9, 0.99, 3.81]}}]}